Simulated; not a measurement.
{"formula": "Rb2NaPaSe4", "space_group": "P2/m", "property": "electric field gradients and quadrupole couplings", "method": {"name": "r²SCAN+rVV10", "program": "dft", "known_error": "In our tests on 74 crystals, 83 quadrupole couplings of various elements lay typically 10% from the measured ones, and within 25% four times in five, though small ones can be far off."}, "notes": ["The gradients are for atoms at rest. Vzz is the tensor's principal value of largest size. A coupling is the size of eQVzz/h, for the isotope's tabulated quadrupole moment Q (Stone, IAEA, INDC(NDS)-0833, 2021). A site's number counts its element's sites in the structure's order. The gradients are calculated with harder PAW data than usual, which can change the gradients at elements other than Pa by about a tenth.", "Spin–orbit coupling is left out, which can move the gradients at and beside Pa. In our tests it moved some heavy elements' by next to nothing, and Bi's in Bi₂Se₃ by over half.", "The remaining notes are on the crystal's structure and ground state.", "Few compounds of Pa have been made, so a missing competing phase is likelier than usual.", "The gap in r²SCAN+rVV10 is typically 20 to 30% too narrow, by our tests.", "With spin–orbit coupling a gap in r²SCAN+rVV10 is usually too narrow, so it needn't be nearer the real one than the gap without."], "caution": "Some of these results are doubtful; see the notes after them.", "values": {"sites": {"Rb1": {"Vzz_1e21_V_per_m2": -4.25, "asymmetry": 0.29, "isotope": "87Rb", "quadrupole_coupling_size_MHz": 13.7, "highest_NQR_line_MHz": 6.96}, "Rb2": {"Vzz_1e21_V_per_m2": -6.08, "asymmetry": 0.4, "isotope": "87Rb", "quadrupole_coupling_size_MHz": 19.6, "highest_NQR_line_MHz": 10.1}, "Na": {"Vzz_1e21_V_per_m2": 0.29, "asymmetry": 0.8, "isotope": "23Na", "quadrupole_coupling_size_MHz": 0.731, "highest_NQR_line_MHz": 0.403}, "Pa": {"Vzz_1e21_V_per_m2": -25.3, "asymmetry": 0.96, "Vzz_axis": "towards a neighbouring Se"}, "Se1": {"Vzz_1e21_V_per_m2": 2.01, "asymmetry": 0.42}, "Se2": {"Vzz_1e21_V_per_m2": -7.01, "asymmetry": 0.1}}}, "structure": {"cell": {"a": 7.352, "b": 4.318, "c": 8.166, "beta": 107.24}, "sites": [["Rb", "1a", 0, 0, 0], ["Rb", "1e", 0.5, 0.5, 0], ["Na", "1f", 0, 0.5, 0.5], ["Pa", "1g", 0.5, 0, 0.5], ["Se", "2m", 0.264, 0, 0.6967], ["Se", "2n", 0.2855, 0.5, 0.3057]], "relaxed_in": "r²SCAN+rVV10", "starting_structure": "a calculated one from the Alexandria database"}, "ground_state": {"method": "r²SCAN+rVV10", "program": "dft", "energy_above_hull_meV_per_atom": 19, "magnetic_order": "none"}, "notes_on_the_results": {"notes": ["Where the asymmetry is near 1, Vzz's sign and axis say little."]}, "run_times": {"this_property": ["r²SCAN+rVV10 single point with electric field gradients (8 atoms, 168 k-points, 800 eV cutoff): 2.2 min on 4 vCPUs (Intel Xeon)."]}}